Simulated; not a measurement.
{"formula": "Cs6ZnF8", "space_group": "R-3", "property": "relaxed structure and formation energy", "method": {"name": "r²SCAN", "program": "dft", "known_error": "On oxides and halides in our tests, it missed measured formation enthalpies by 0.07 eV per atom and volumes by 1% on average. Its competing phases and elements may have used any of our builds. Put on one zero, their energies agreed within 0.13 meV per atom in nine of ten, but about one magnetic run in fifty ended in another state."}, "notes": ["The hull is built from a list of measured and predicted phases of these elements, in the same method. Most of those were relaxed by a learned potential and then loosely by DFT, which in a few left the potential's cell as it was.", "A label such as F1 counts that element's sites, in the structure's order.", "The formation energy is relative to bcc Cs, hcp Zn and F₂ molecules.", "Our list of phases has no other structure of this formula, so none was compared.", "The gap of a halide in r²SCAN is typically 25 to 35% too narrow, by our tests."], "structure": {"cell": {"a": 8.481, "c": 16.947}, "sites": [["Cs", "18f", 0.0258, 0.3992, 0.9131], ["Zn", "3a", 0, 0, 0], ["F", "6c", 0, 0, 0.3463], ["F", "18f", 0.0116, 0.2074, 0.0695]], "relaxed_in": "r²SCAN", "before_relaxation": {"source": "a guess, made by putting other elements into a known structure and scaling its cell", "space_group": "R-3", "cell": {"a": 8.547, "c": 16.969}, "sites": [["Cs", "18f", 0.0243, 0.3975, 0.9144], ["Zn", "3a", 0, 0, 0], ["F", "6c", 0, 0, 0.3388], ["F", "18f", 0.0109, 0.2235, 0.0752]]}}, "values": {"formation_energy_eV_per_atom": -2.79, "energy_above_hull_meV_per_atom": 58, "cohesive_energy_eV_per_atom": 3.63, "band_gap_eV": 5.67, "gap_is_direct": true, "least_direct_gap_eV": 5.67, "density_g_per_cm3": 4.79, "volume_Å3_per_atom": 23.46, "magnetic_order": "none", "dimensions_of_bonding": 3, "is_polar": false, "nearest_neighbours_Å": {"Zn–F": 2.08, "Cs–F": 2.84}, "neighbours": {"Cs": "7 F (6 at 2.84 to 3.09 and 1 at 3.52 Å)", "Zn": "6 F at 2.08 Å [ZnF₆ octahedron]", "F1": "6 Cs (3 at 2.98 and 3 at 3.08 Å)", "F2": "1 Zn at 2.08 Å and 5 Cs (4 at 2.84 to 3.09 and 1 at 3.52 Å)"}, "shortest_distances_of_other_pairs_Å": {"Cs–Cs": 3.54, "Cs–Zn": 3.6}, "lowest_mixture_of_other_formulas": [{"formula": "CsF", "space_group": "Fm-3m", "share_of_atoms": 0.533, "formation_energy_eV_per_atom": -2.856, "structure_is_from": "the Materials Project"}, {"formula": "Cs2ZnF4", "space_group": "I4/mmm", "share_of_atoms": 0.467, "formation_energy_eV_per_atom": -2.839, "structure_is_by_analogy": true}], "energy_above_that_mixture_meV_per_atom": 58}, "notes_on_the_results": {"notes": ["DFT reaches this structure both by itself and after a learned potential has taken the relaxation's first steps. No distortion of lower symmetry was looked for, except any that an order of spins or orbitals brings, so the crystal may be unstable against one.", "No moments survive from a start with parallel spins.", "The band gap is direct, at Γ. The valence bands are as high at a point near k = (0.18, 0.12, 0.58), to within 0.01 eV. Here k is in the reciprocal axes of the conventional cell."]}, "run_times": {"relaxation_and_ground_state": ["The learned potential PET-MAD, first guess at the structure, which DFT may not use (15 atoms): 20 s on 4 vCPUs (Intel Xeon).", "r²SCAN single point, 3 runs (15 atoms): from 19 s (3×3×3 k-mesh, spin-polarised) to 24 s (5×5×5 k-mesh) on 4 vCPUs (Intel Xeon), summing to 62 s.", "r²SCAN relaxation, 2 runs (15 atoms, 3×3×3 k-mesh, 4 steps): 12 s each on 4 vCPUs (Intel Xeon).", "r²SCAN single point with band energies (15 atoms, 3×3×3 k-mesh, bands at 47 k-points): 4 s on 16 vCPUs (AMD EPYC).", "r²SCAN single point with band energies (15 atoms, 3×3×3 k-mesh, bands at 18 k-points): 12 s on 4 vCPUs (Intel Xeon).", "Together these used 8.9 vCPU-minutes."]}}